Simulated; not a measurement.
{"formula": "AgUBr6", "space_group": "P-31m", "property": "Bader charges", "method": {"name": "r²SCAN+rVV10, with Bader's analysis of the density", "program": "our DFT code", "known_error": "In our tests on over 100 crystals, our DFT code's and VASP's mean charges of an element differed by 0.01 e in the median, and by about 0.3 e at most, in perchlorates, where our DFT code's match a calculation with all the electrons."}, "notes": ["A Bader charge is not an oxidation state: in a salt it's usually smaller, and in an alloy it also counts how the atoms share the space.", "Our own script averages the atoms' charges, and gives any maximum of the density on a bond between two like atoms of a non-metal or metalloid to those atoms.", "The values leave out spin–orbit coupling.", "The remaining notes are on the crystal's structure and ground state.", "A partly filled 5f shell has several states in r²SCAN, and a calculation can end in one that is up to 0.1 eV per atom above the lowest, with another gap and another ranking of the magnetic orders.", "The ground state's moments on uranium are the spins alone, without the orbital moments that spin–orbit coupling brings. The real moments on uranium, and their order, may be quite different, or they may vanish.", "r²SCAN puts the filled 5f levels of uranium too high and the empty ones too low, so the real gap may be much wider than r²SCAN's, as it was by 1.5 to 2 eV in our tests of three dioxides.", "With spin–orbit coupling a gap in r²SCAN+rVV10 is usually too narrow, so it needn't be nearer the real one than the gap without.", "r²SCAN+rVV10 can choose the wrong magnetic order, or give one to a crystal that really has none."], "caution": "The crystal's structure or ground state is in some doubt; see the notes after the results.", "structure": {"cell": {"a": 6.693, "c": 6.749}, "sites": [["Ag", "1a", 0, 0, 0], ["U", "1b", 0, 0, 0.5], ["Br", "6k", 0.3275, 0, 0.2666]], "relaxed_in": "r²SCAN+rVV10", "starting_structure": "a guess, made by putting other elements into another crystal's structure, and relaxing or resizing it with learned potentials"}, "values": {"mean_charges_e": {"Ag": 0.51, "U": 2.24, "Br": -0.46}, "mean_basin_volumes_Å3": {"Ag": 19.4, "U": 18.3, "Br": 36.8}}, "ground_state": {"method": "r²SCAN+rVV10", "program": "our DFT code", "energy_above_hull_meV_per_atom": 5, "magnetic_order": "ferromagnetic", "kind_of_order_is_decided_in_this_method": false}, "notes_on_the_results": {"notes": ["The remaining notes are on the crystal's structure and ground state.", "The crystal's relaxation began in space group C2 with 8 atoms in the primitive cell, and ended within 0.03 Å of the higher symmetry of space group P-31m.", "The crystal lies 5 meV per atom above another structure of this formula, one from Alexandria in space group C2/m.", "The magnetic order is undecided, since the lowest states are too close to rank with confidence."]}, "run_times": {"this_property": ["Our DFT code, r²SCAN+rVV10 single point with Bader charges (8 atoms, 180 k-points, spin-polarised): 37 s on 16 vCPUs (Intel Xeon)."]}}